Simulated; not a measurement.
{"material": "amorphous SiO₂/largely crystalline HfO₂ with an oxide layer of 50% Mo and 50% Pr", "family": "dipole layers between amorphous silica and largely crystalline hafnia", "design": {"dopant": "Pr", "codopant": "Mo", "share": 50}, "added_cations_1e14_per_cm2": {"Mo": 3.63, "Pr": 3.63}, "method": "Learned potentials made this structure. NEP89 quenched the two films, and PET-MAD relaxed them, and then, with every mass set to 25 u, melted the middle of the stack at 5000 K, held it at 3200 K for 4.5 ps, cooled it to 1400 K in 9 ps and then to 100 K, and relaxed it. r²SCAN in our DFT code at 500 eV (PAW, Γ point, dipole correction) then relaxed it for up to 12 steps, towards 0.12 eV/Å. Atoms tagged 0 stayed where the potentials put them, and those tagged 2 moved as one body. The undoped stacks' and crystalline oxides' values were calculated beforehand in our DFT code, with the same PAW files. A threshold shift is the vacuum step of a blank, which is the same stack with a layer of HfO₂, less this stack's. The learned potential is poor for open 4f shells, so it melted La in place of Pr, and only the DFT relaxation tells the two apart. There Pr is trivalent, with its 4f electrons held in the core, so their levels are left out of the gap.", "check_against_measurements": "This method missed its check: for six elements, differences between mean shifts were 0.32 V off, where 0.25 was allowed and predicting no change gives 0.44. That supports a large change's direction, and not its size. The other quantities are unchecked. No measured shift was compared for Mo. No measured shift was compared for Pr.", "limits": "There is no silicon channel, gate metal or fixed charge, and the layer was put at the interface by hand. The potentials have no explicit long-range electrostatics. PET-MAD's energies favour large dipoles more than r²SCAN's do, so it probably exaggerates differences between layers. The slab's free faces can set its gap. The melt's height is fixed by an assumed volume for each oxide, which the added thickness mostly repeats.", "note": "This is one small glass. Its step scatters from glass to glass by 0.6 to 1.2 V, depending on the layer, so only the mean of many is a prediction. A state's shares are as our DFT code divides it among the atoms, and another division would give other shares.", "caution": "Some of these results are doubtful; see the notes after them.", "zero_of_the_shifts": "The blank only adds HfO₂ to HfO₂, which should shift nothing, yet its vacuum step lies 0.26 ± 0.05 V from that of the stack with no layer, for an unknown cause. So the zero of these shifts is unsure by about that much, and those from the blank were mostly more negative than the measured ones.", "threshold_shift_of_all_cells_V": {"mean": -0.447, "standard_error": 0.077, "cells": 127, "mean_from_the_stack_with_no_layer": -0.185}, "r2SCAN": {"vacuum_step_hafnia_less_silica_eV": -0.858, "slab_gap_eV": 1.871, "highest_filled_state_shares": {"O": 0.94, "Si": 0.0, "Hf": 0.05, "Mo": 0.0, "Pr": 0.0}, "lowest_empty_state_shares": {"O": 0.38, "Si": 0.01, "Hf": 0.01, "Mo": 0.59, "Pr": 0.0}, "threshold_shift_V": -0.233, "largest_force_left_eV_per_angstrom": 0.113, "dopants": {"Mo": {"effective_coordination_number": 4.14, "oxygen_bond_angstrom": 1.804, "share_of_its_oxygens_on_Si": 0.22, "share_of_its_oxygens_on_Hf": 0.44}, "Pr": {"effective_coordination_number": 5.97, "oxygen_bond_angstrom": 2.458, "share_of_its_oxygens_on_Si": 0.27, "share_of_its_oxygens_on_Hf": 0.59}}, "Si_O_Si_bridges": 43, "oxygens_on_one_Si": 10, "O_O_bonds": 0}, "structure_from_the_learned_potentials": {"cell_angstrom": [10.5, 10.5, 30.0], "elements": "O O O Si O O Si Si O O O O O O Si O O Si Si O O O Si O O Si Si Si Si O O O Si Si O O O O O O O O O Si O Si O O O O O O Si Si Si O Si O Si O Si O O Si O Si Si O O O O O O O Hf Hf O O O Hf O O O Hf O Hf Hf O O O O Hf O Hf O O Hf O Hf O Hf O O Hf O Hf O O O O O O Hf O O O O Hf Hf Hf O O O O O Hf O Hf O O O Hf Hf Hf O O Hf O Hf O O O O O Mo Mo Pr O O O O O O O O O Mo O Pr O O O O Pr O Pr O Mo O O", "tags": "01010100010011000111100111110000001010000111001100110011100000001111001121211112211112222111111121111222212212222111221122211112121121122122112111111111111111111111111111", "positions_angstrom": [[1.491, 1.993, 8.669], [2.448, 4.458, 9.959], [9.067, 2.102, 5.163], [6.377, 8.994, 10.456], [9.126, 8.83, 7.321], [1.975, 2.246, 12.542], [10.117, 4.784, 8.045], [3.852, 3.66, 6.332], [1.049, 8.034, 7.388], [4.87, 8.572, 10.051], [8.272, 7.332, 5.32], [5.706, 0.946, 7.89], [7.677, 2.2, 9.577], [0.319, 10.134, 8.77], [5.2, 6.271, 6.947], [8.322, 10.027, 5.126], [3.523, 3.583, 7.892], [0.794, 0.88, 9.633], [2.267, 5.834, 10.775], [3.252, 6.123, 12.092], [7.359, 7.718, 10.492], [2.605, 4.09, 5.42], [10.39, 8.672, 8.323], [10.427, 4.65, 13.606], [8.927, 6.222, 11.763], [9.053, 2.905, 10.2], [5.122, 10.014, 12.918], [9.979, 5.031, 12.125], [1.323, 4.971, 5.794], [8.034, 4.657, 5.517], [4.728, 7.453, 5.941], [4.507, 6.543, 8.394], [7.152, 0.854, 8.641], [3.943, 8.838, 6.237], [2.548, 7.198, 9.875], [4.949, 4.838, 6.242], [9.736, 4.301, 9.536], [9.481, 3.463, 7.341], [6.614, 1.457, 5.444], [8.233, 0.871, 7.422], [0.058, 4.29, 5.055], [7.148, 10.007, 9.468], [1.789, 0.316, 10.772], [3.815, 7.838, 9.052], [1.112, 4.947, 7.422], [1.286, 8.006, 5.775], [10.047, 1.636, 10.323], [3.537, 2.17, 10.313], [4.82, 10.1, 5.81], [6.773, 6.34, 7.208], [0.782, 5.685, 11.356], [9.926, 7.764, 9.618], [9.26, 3.594, 5.724], [5.319, 1.043, 6.3], [2.734, 3.041, 9.188], [7.969, 5.543, 19.045], [2.826, 1.332, 11.555], [9.29, 6.03, 7.405], [9.034, 8.709, 5.696], [0.013, 8.662, 5.047], [8.076, 6.075, 6.324], [2.578, 8.879, 5.386], [1.52, 6.485, 5.298], [8.101, 0.973, 5.799], [3.939, 0.373, 12.254], [0.03, 7.545, 17.913], [8.921, 7.575, 10.892], [3.66, 3.092, 15.794], [3.565, 8.89, 7.816], [4.25, 2.17, 5.904], [6.586, 7.027, 17.081], [6.349, 9.788, 11.868], [6.928, 5.422, 24.247], [5.792, 9.233, 18.754], [4.215, 5.659, 24.347], [4.638, 9.441, 20.683], [10.092, 3.895, 19.858], [4.364, 0.676, 16.497], [2.608, 3.573, 21.111], [4.332, 1.756, 24.386], [8.239, 0.308, 24.389], [0.356, 6.263, 18.838], [5.53, 2.2, 18.664], [9.627, 9.013, 20.718], [7.684, 8.814, 14.44], [6.997, 7.35, 23.56], [1.433, 3.615, 22.778], [5.294, 7.372, 24.78], [0.013, 3.539, 24.366], [8.08, 2.41, 18.745], [2.013, 10.108, 17.221], [9.674, 2.871, 17.346], [3.477, 5.94, 14.864], [1.444, 0.189, 19.023], [8.34, 1.384, 22.068], [5.163, 3.656, 20.765], [9.59, 9.13, 24.182], [2.503, 6.488, 21.419], [3.926, 5.498, 20.602], [6.055, 0.29, 20.886], [9.339, 2.148, 20.431], [8.056, 8.108, 24.953], [8.342, 6.232, 22.416], [9.206, 5.159, 23.94], [5.723, 2.006, 22.953], [3.701, 2.597, 19.72], [2.746, 2.166, 23.304], [4.926, 5.446, 22.532], [0.8, 10.304, 20.936], [2.361, 5.072, 23.784], [3.01, 0.048, 24.546], [8.515, 9.063, 22.471], [6.417, 3.928, 22.798], [9.709, 4.829, 16.872], [3.347, 9.554, 22.232], [2.537, 1.956, 18.133], [10.289, 6.819, 24.426], [4.205, 8.986, 24.016], [1.711, 9.108, 15.555], [6.867, 0.546, 18.916], [4.663, 3.706, 24.861], [5.523, 0.067, 24.506], [8.05, 3.346, 23.845], [8.585, 0.127, 19.819], [0.043, 7.348, 21.262], [9.491, 5.759, 20.513], [0.048, 1.553, 18.766], [9.417, 1.851, 23.723], [8.215, 7.763, 20.044], [0.238, 0.402, 24.334], [4.894, 7.47, 20.424], [6.668, 3.93, 19.308], [6.859, 0.166, 22.88], [6.538, 7.219, 19.115], [7.699, 3.806, 21.115], [2.909, 7.4, 24.242], [1.719, 0.27, 22.813], [7.908, 5.856, 14.977], [1.325, 6.877, 23.035], [5.83, 8.82, 22.613], [0.3, 1.983, 22.132], [0.024, 5.057, 22.318], [0.867, 8.846, 23.149], [3.544, 8.491, 15.338], [2.884, 1.608, 16.319], [8.941, 9.594, 13.553], [0.148, 2.42, 13.93], [9.089, 7.374, 17.174], [8.775, 2.244, 15.759], [2.039, 0.729, 14.955], [10.382, 9.57, 14.592], [8.655, 0.783, 13.308], [3.32, 0.452, 19.976], [5.667, 0.209, 14.254], [4.683, 8.397, 13.144], [7.038, 4.24, 17.019], [8.049, 5.774, 16.649], [9.157, 3.582, 11.715], [6.42, 2.123, 15.762], [1.154, 7.501, 16.702], [3.189, 4.46, 18.84], [0.968, 2.872, 16.309], [1.713, 7.806, 13.687], [5.762, 9.056, 16.076], [9.311, 8.814, 11.92], [1.865, 5.015, 17.119], [5.451, 5.53, 19.094], [3.331, 7.164, 13.658], [7.036, 0.328, 16.93], [0.166, 8.942, 18.771]]}, "structure_after_r2SCAN": {"cell_angstrom": [10.5, 10.5, 30.0], "elements": "O O O Si O O Si Si O O O O O O Si O O Si Si O O O Si O O Si Si Si Si O O O Si Si O O O O O O O O O Si O Si O O O O O O Si Si Si O Si O Si O Si O O Si O Si Si O O O O O O O Hf Hf O O O Hf O O O Hf O Hf Hf O O O O Hf O Hf O O Hf O Hf O Hf O O Hf O Hf O O O O O O Hf O O O O Hf Hf Hf O O O O O Hf O Hf O O O Hf Hf Hf O O Hf O Hf O O O O O Mo Mo Pr O O O O O O O O O Mo O Pr O O O O Pr O Pr O Mo O O", "tags": "01010100010011000111100111110000001010000111001100110011100000001111001121211112211112222111111121111222212212222111221122211112121121122122112111111111111111111111111111", "positions_angstrom": [[1.491, 1.993, 8.669], [2.424, 4.47, 9.944], [9.067, 2.102, 5.163], [6.352, 8.998, 10.437], [9.126, 8.83, 7.321], [1.874, 2.256, 12.493], [10.117, 4.784, 8.045], [3.852, 3.66, 6.332], [1.049, 8.034, 7.388], [4.848, 8.581, 10.04], [8.272, 7.332, 5.32], [5.706, 0.946, 7.89], [7.654, 2.203, 9.576], [0.312, 10.14, 8.738], [5.2, 6.271, 6.947], [8.322, 10.027, 5.126], [3.523, 3.583, 7.892], [0.777, 0.879, 9.611], [2.253, 5.844, 10.769], [3.238, 6.126, 12.071], [7.314, 7.709, 10.46], [2.605, 4.09, 5.42], [10.39, 8.672, 8.323], [10.387, 4.7, 13.593], [8.879, 6.177, 11.683], [9.041, 2.902, 10.193], [5.061, 10.034, 12.876], [9.966, 5.042, 12.101], [1.323, 4.971, 5.794], [8.034, 4.657, 5.517], [4.728, 7.453, 5.941], [4.507, 6.543, 8.394], [7.152, 0.854, 8.641], [3.943, 8.838, 6.237], [2.527, 7.201, 9.852], [4.949, 4.838, 6.242], [9.735, 4.292, 9.532], [9.481, 3.463, 7.341], [6.614, 1.457, 5.444], [8.233, 0.871, 7.422], [0.058, 4.29, 5.055], [7.145, 9.998, 9.448], [1.76, 0.308, 10.743], [3.801, 7.834, 9.048], [1.112, 4.947, 7.422], [1.286, 8.006, 5.775], [10.014, 1.621, 10.277], [3.512, 2.184, 10.321], [4.82, 10.1, 5.81], [6.773, 6.34, 7.208], [0.758, 5.712, 11.33], [9.905, 7.765, 9.605], [9.26, 3.594, 5.724], [5.319, 1.043, 6.3], [2.721, 3.05, 9.19], [7.715, 5.577, 18.85], [2.759, 1.345, 11.545], [9.29, 6.03, 7.405], [9.034, 8.709, 5.696], [0.013, 8.662, 5.047], [8.076, 6.075, 6.324], [2.578, 8.879, 5.386], [1.52, 6.485, 5.298], [8.101, 0.973, 5.799], [3.862, 0.364, 12.212], [-0.203, 7.55, 17.74], [8.877, 7.555, 10.858], [3.452, 3.056, 15.636], [3.565, 8.89, 7.816], [4.25, 2.17, 5.904], [6.356, 7.048, 16.912], [6.302, 9.814, 11.833], [6.654, 5.438, 24.062], [5.543, 9.255, 18.564], [3.942, 5.675, 24.162], [4.354, 9.463, 20.503], [9.823, 3.884, 19.61], [4.159, 0.649, 16.356], [2.373, 3.609, 20.941], [4.059, 1.772, 24.202], [7.966, 0.323, 24.204], [0.112, 6.271, 18.668], [5.281, 2.231, 18.448], [9.359, 9.01, 20.543], [7.46, 8.83, 14.335], [6.724, 7.365, 23.376], [1.16, 3.631, 22.593], [5.02, 7.388, 24.595], [-0.26, 3.555, 24.182], [7.821, 2.417, 18.573], [1.86, 10.062, 17.116], [9.443, 2.906, 17.206], [3.231, 5.958, 14.846], [1.183, 0.19, 18.862], [8.061, 1.409, 21.891], [4.922, 3.658, 20.582], [9.316, 9.145, 23.997], [2.239, 6.518, 21.238], [3.653, 5.517, 20.425], [5.773, 0.308, 20.711], [9.096, 2.141, 20.264], [7.783, 8.123, 24.769], [8.069, 6.248, 22.231], [8.932, 5.174, 23.756], [5.449, 2.021, 22.769], [3.45, 2.635, 19.539], [2.473, 2.181, 23.12], [4.652, 5.462, 22.347], [0.516, 10.333, 20.76], [2.088, 5.087, 23.599], [2.737, 0.064, 24.361], [8.241, 9.078, 22.287], [6.144, 3.943, 22.614], [9.483, 4.861, 16.71], [3.071, 9.571, 22.048], [2.276, 1.944, 17.964], [10.015, 6.834, 24.242], [3.932, 9.001, 23.832], [1.559, 9.105, 15.456], [6.622, 0.573, 18.768], [4.389, 3.722, 24.676], [5.25, 0.082, 24.322], [7.777, 3.362, 23.66], [8.34, 0.156, 19.665], [-0.237, 7.347, 21.086], [9.238, 5.748, 20.315], [-0.207, 1.538, 18.576], [9.144, 1.866, 23.539], [7.949, 7.798, 19.839], [-0.036, 0.417, 24.149], [4.584, 7.501, 20.208], [6.43, 3.954, 19.128], [6.586, 0.182, 22.696], [6.265, 7.245, 18.931], [7.463, 3.833, 20.93], [2.635, 7.415, 24.058], [1.446, 0.285, 22.628], [7.702, 5.877, 14.808], [1.052, 6.892, 22.85], [5.557, 8.836, 22.429], [0.028, 2.009, 21.948], [-0.257, 5.048, 22.115], [0.594, 8.861, 22.965], [3.399, 8.474, 15.287], [2.682, 1.586, 16.193], [8.792, 9.559, 13.516], [-0.02, 2.43, 13.877], [8.872, 7.4, 16.978], [8.551, 2.305, 15.613], [1.756, 0.71, 14.856], [10.16, 9.414, 14.617], [8.649, 0.766, 13.247], [3.049, 0.492, 19.823], [5.576, 0.293, 14.181], [4.631, 8.43, 13.15], [6.789, 4.276, 16.85], [7.832, 5.797, 16.482], [9.168, 3.56, 11.712], [6.165, 2.16, 15.706], [0.956, 7.489, 16.555], [2.939, 4.462, 18.644], [0.739, 2.922, 16.162], [1.643, 7.878, 13.528], [5.607, 9.1, 15.968], [9.242, 8.765, 11.914], [1.604, 5.062, 16.89], [5.208, 5.545, 18.941], [3.237, 7.197, 13.634], [6.867, 0.342, 16.816], [-0.081, 8.947, 18.596]]}, "notes_on_the_results": {"known_limit": "Where our DFT code holds a lanthanide's 4f shell in the core, it uses pslibrary's PAW files with an added f projector. That projector was set by agreement with VASP, so a repeat in VASP isn't wholly independent. "}, "run_times": ["melt and quench of 2 cells with the learned potential PET-MAD, 64 runs (170 atoms): 4,188 to 8,327 s each on 4 vCPUs (AMD EPYC).", "r²SCAN relaxation in our DFT code, 128 runs (170 atoms): 178 to 1,289 s each on 16 vCPUs (AMD EPYC, Intel Xeon).", "HSE06 single point in our DFT code, 4 runs (170 atoms): 519 to 1,327 s each on 16 vCPUs (AMD EPYC, Intel Xeon)."]}